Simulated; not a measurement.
{"formula": "InZrTaO6", "space_group": "P-31c", "property": "band gap", "method": {"name": "HSE06, without phonons or spin–orbit coupling, but for the values that name the coupling", "program": "dft"}, "notes": ["HSE06's band edges were sought on its k-mesh, at points where the ground state's bands lie at or near their edges, and where its own levels pointed to a narrower gap. So a place that symmetry doesn't fix is usually taken from those bands, and is only rough.", "The change that spin–orbit coupling makes to the gap is from HSE06 made self-consistent with it.", "Coordinates of k are in the reciprocal axes of the conventional cell."], "values": {"band_gap_eV": 4.53, "gap_type": "indirect", "valence_top_at": "Γ", "conduction_bottom_at": "near k = (0.66, −0.33, 0.47)", "least_direct_gap_eV": 4.68, "least_direct_gap_at": "near k = (0.66, −0.33, 0.4)", "band_gap_with_spin_orbit_eV": 4.53, "least_direct_gap_with_spin_orbit_eV": 4.68}, "structure": {"cell": {"a": 5.332, "c": 9.08}, "sites": [["In", "2b", 0, 0, 0], ["Zr", "2c", "1/3", "2/3", 0.25], ["Ta", "2d", "2/3", "1/3", 0.25], ["O", "12i", 0.0154, 0.3545, 0.6329]], "relaxed_in": "r²SCAN", "starting_structure": "a calculated one from the Alexandria database"}, "ground_state": {"method": "r²SCAN", "program": "dft", "energy_above_hull_meV_per_atom": 106, "band_gap_eV": 3.51, "band_gap_with_spin_orbit_eV": 3.51, "magnetic_order": "none"}, "notes_on_the_results": {"on_the_method": {"known_error": "In our tests on 35 oxides of early transition metals to which it gave over 4 eV, HSE06's gap was always wider than the measured one, mostly an edge of absorption, by 1.0 eV on average."}}, "run_times": {"this_property": ["HSE06 single point with band energies (18 atoms, 32 k-points, bands at 2 k-points): 22 s on 16 vCPUs (AMD EPYC).", "HSE06+SOC single point with band energies (18 atoms, 32 k-points, bands at 2 k-points): 2.0 min on 32 vCPUs (AMD EPYC).", "Together these used 69 vCPU-minutes."]}}